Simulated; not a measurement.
{"series": "Zr in the voids of amorphous mononitrides", "what_changes": "the metal", "about": "These values are gathered from the members' own records, and the series may have further members that aren't given here. A pair of members is compared in the methods that have both. The methods disagree on it if two put it in opposite orders, each by more than any stated margin, and it's otherwise too close to tell if one is within that margin. Signs are counted likewise. A percentage is null where the mean size is within the margin. Agreement between methods doesn't show that they're right.", "quantities": [{"quantity": "the mean solution energy of an extra atom that was put into a void, against its element, in eV", "methods_and_checks": ["Plane-wave PAW DFT, on paths that a learned potential proposed, in cells of 100 to 120 atoms that learned potentials quenched. The other methods are single points on them, and PBEsol's and RPBE's are scaled to their own volumes. This missed its check. It rests on three loose measurements of Cu's activation energy, with a mark of 25% on average. The last probably includes the energy of solution, and our mean top over the element is 58% under it. We found no value that we could use for amorphous Ta–N, Ta–Si–N, Ti–Si–N, W–N or a carbide. In 32 scored cases in metallic glasses the same barrier was on average 53% off, and too low in all. So these single hops' barriers and rates shouldn't be taken for those of long-range diffusion. No solution energy was checked. Sites differ, so in nitrides and carbides a case's mean solution energy has a standard error of about 0.24 eV (34% of its typical size), and its mean barrier one of 0.23 eV (18%). In other hosts those are 0.16 eV (26%) and 0.18 eV (16%)."], "members": [{"member": "amorphous TiN", "note": "Its record has doubts on 2 of 4 places.", "r²SCAN": -1.07, "PBEsol": -1.61, "RPBE": -0.9}, {"member": "amorphous VN"}, {"member": "amorphous NbN", "note": "Its record has doubts on 2 of 6 places.", "PBEsol": -1.23, "RPBE": -0.67}, {"member": "amorphous MoN", "note": "In 1 of 6 places it took a host atom's site. Its record has doubts on 3 of 6 places.", "r²SCAN": -2.61, "PBEsol": -2.73, "RPBE": -2.01}, {"member": "amorphous TaN", "note": "In 1 of 6 places it took a host atom's site. Its record has doubts on 2 of 6 places.", "r²SCAN": -1.06, "PBEsol": -1.54, "RPBE": -0.75}, {"member": "amorphous WN", "r²SCAN": -2.5, "PBEsol": -2.81, "RPBE": -1.97}]}, {"quantity": "the mean barrier of the lowest single hop that was found from where it came to rest, in eV", "methods_and_checks": ["Plane-wave PAW DFT, on paths that a learned potential proposed, in cells of 100 to 120 atoms that learned potentials quenched. The other methods are single points on them, and PBEsol's and RPBE's are scaled to their own volumes. This missed its check. It rests on three loose measurements of Cu's activation energy, with a mark of 25% on average. The last probably includes the energy of solution, and our mean top over the element is 58% under it. We found no value that we could use for amorphous Ta–N, Ta–Si–N, Ti–Si–N, W–N or a carbide. In 32 scored cases in metallic glasses the same barrier was on average 53% off, and too low in all. So these single hops' barriers and rates shouldn't be taken for those of long-range diffusion. No solution energy was checked. Sites differ, so in nitrides and carbides a case's mean solution energy has a standard error of about 0.24 eV (34% of its typical size), and its mean barrier one of 0.23 eV (18%). In other hosts those are 0.16 eV (26%) and 0.18 eV (16%)."], "members": [{"member": "amorphous TiN", "note": "3 of 4 places gave a value. Its record has doubts on 2 of 4 places.", "r²SCAN": 2.21, "PBEsol": 2.3, "RPBE": 1.99}, {"member": "amorphous VN"}, {"member": "amorphous NbN", "note": "Its record has doubts on 2 of 6 places.", "r²SCAN": 1.85, "PBEsol": 1.83, "RPBE": 1.78}, {"member": "amorphous MoN", "note": "In 1 of 6 places it took a host atom's site. Its record has doubts on 3 of 6 places.", "r²SCAN": 1.82, "PBEsol": 1.92, "RPBE": 1.65}, {"member": "amorphous TaN", "note": "In 1 of 6 places it took a host atom's site. Its record has doubts on 2 of 6 places.", "r²SCAN": 2.1, "PBEsol": 2.09, "RPBE": 1.83}, {"member": "amorphous WN", "r²SCAN": 1.57, "PBEsol": 1.59, "RPBE": 1.46}]}, {"quantity": "the mean energy at that hop's top, against the guest's element, in eV", "methods_and_checks": ["Plane-wave PAW DFT, on paths that a learned potential proposed, in cells of 100 to 120 atoms that learned potentials quenched. The other methods are single points on them, and PBEsol's and RPBE's are scaled to their own volumes. This missed its check. It rests on three loose measurements of Cu's activation energy, with a mark of 25% on average. The last probably includes the energy of solution, and our mean top over the element is 58% under it. We found no value that we could use for amorphous Ta–N, Ta–Si–N, Ti–Si–N, W–N or a carbide. In 32 scored cases in metallic glasses the same barrier was on average 53% off, and too low in all. So these single hops' barriers and rates shouldn't be taken for those of long-range diffusion. No solution energy was checked. Sites differ, so in nitrides and carbides a case's mean solution energy has a standard error of about 0.24 eV (34% of its typical size), and its mean barrier one of 0.23 eV (18%). In other hosts those are 0.16 eV (26%) and 0.18 eV (16%)."], "members": [{"member": "amorphous TiN", "note": "3 of 4 places gave a value. Its record has doubts on 2 of 4 places.", "r²SCAN": 0.74, "PBEsol": 0.21, "RPBE": 0.74}, {"member": "amorphous VN"}, {"member": "amorphous NbN", "note": "Its record has doubts on 2 of 6 places.", "r²SCAN": 0.88, "PBEsol": 0.59, "RPBE": 1.11}, {"member": "amorphous MoN", "note": "In 1 of 6 places it took a host atom's site. Its record has doubts on 3 of 6 places.", "r²SCAN": -0.79, "PBEsol": -0.81, "RPBE": -0.35}, {"member": "amorphous TaN", "note": "In 1 of 6 places it took a host atom's site. Its record has doubts on 2 of 6 places.", "PBEsol": 0.54, "RPBE": 1.08}, {"member": "amorphous WN", "r²SCAN": -0.93, "PBEsol": -1.22, "RPBE": -0.51}]}]}